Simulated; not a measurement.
{"what": "the F 1s, Hf 4f, Zr 3d and O 1s XPS lines at a defect", "defect": "F in place of O", "place": "3.8 Å from the electrode's outer plane at interface 1, in the orthorhombic Hf₀.₅Zr₀.₅O₂", "stack": "orthorhombic Hf₀.₅Zr₀.₅O₂ between TiN(111) electrodes with 5.6 more O per nm²", "series": ["XPS lines: F in place of O, in a stack of orthorhombic Hf₀.₅Zr₀.₅O₂ between TiN(111) electrodes with 5.6 more O per nm², by its depth"], "model": "The clean cell has 374 atoms and an area of 160 Å², with sides of 15.2 and 10.5 Å. It repeats the electrode and the oxide with no vacuum, so it's a shorted capacitor with two interfaces, whose outer planes of metal are 18.1 Å apart. The electrode is 7 atomic planes of rock-salt TiN(111), ending in Ti. It's strained by +1.6% and +1.3% in the plane, to fit the oxide, which has r²SCAN's lattice. The oxide has 9 O atoms beyond its formula for each interface. Its interior is polarised across the layers, from interface 2 towards interface 1, and its planes of Hf and Zr alternate. From interface 1 to 2, its planes of 12 cations have 20, 24, 25, 24, 24, 24 and 21 O atoms before, between and after them. The oxide's first layer at interface 1 is polarised the other way, which makes a head-to-head wall about 5 Å in, with an extra O atom. The learned potential PET-MAD annealed its faces from 2200 K, with springs that kept the electrode whole and the layers from mixing. r²SCAN took the lowest of 3 such stacks, tried 14 local disturbances on it (none of the last round lowered it by over 0.06 eV), and relaxed its atoms and period. It is one model, and a real interface has many structures. The Zr atoms at the head-to-head wall can trap electrons, which then count in the charge state of a defect beside them.", "method": "XPS binding energies by ΔSCF in VASP 6.6.1, with plane waves to 420 eV and PAW potentials, in the meta-GGA r²SCAN, the meta-GGA LAK and the GGA PBEsol, each self-consistent. A binding energy is the total energy with one core electron taken from one atom, less the ground state's, with the atoms held. The valence electrons relax about the hole. The hole is spherical and has no spin, and the other core electrons are frozen, so there are no multiplets, spin–orbit splittings, satellites or widths. The structures were relaxed beforehand in our DFT code's r²SCAN. The runs have the one k-point (¼, ¼, 0), 0.2 eV of Gaussian smearing and no spin. The electron goes to the Fermi level, so the cell stays neutral. The hole's periodic images are removed by this study's own model of a Gaussian charge between grounded plates, with the oxide's calculated optical permittivity. The metal's electrons screen the hole, partly on its own atom, whose gain is counted in the bands within about 1 eV of the Fermi level. Holes are made only in the metal and within about 5.5 Å of it, since in so small a cell a further one and its images can pull the oxide's conduction band down to the Fermi level. The defect has the lowest form that a search found near its site, from starts that were built by rule or proposed by learned potentials. It's named as it was built, and its bonds show what it became. Only a few of the added and near atoms have a hole. Most near ones were picked for a bond to an added atom or for the largest change of their potential in our DFT code, so they aren't typical. The Fermi level sets its charge. Its own images are removed by that model too, with the static permittivity and a charge that is fitted to the far atoms' levels. The PAW files are F, Hf_sv_GW, N, O, Ti_sv and Zr_sv. Where mixing didn't settle, a run went on by direct minimisation, and any error from FEXCP is that first try's.", "known_errors": "Against measurements, this study's HSE06 values (r²SCAN's at metals) were off on average by 0.32 eV (28.4%) in 55 shifts of atoms at interfaces or defects (with the right sign in 50 of the 51 of 0.3 eV or more), 0.33 eV (12.1%) in 16 shifts between layers (with the right sign in 16 of the 16 of 0.3 eV or more) and 0.42 eV (42% of a typical shift of 1 eV) in 38 lines counted from another element's or from a metal's Fermi level. Our marks are 25% with nine right signs in ten for each of the first two groups, and 0.5 eV for the third. By those, the first misses. Without GeO₂'s values, whose miss led us to change Ge's PAW file, the first group was 0.29 eV (26.6%) off, and the first misses. 49 more measured values have no calculated one. A measured peak's assignment to a bonding is itself often inferred, and some were measured on another shell, as Ga's and Ge's 3d. Of the shifts in the first two groups, O's 12 were 0.50 eV (32.1%) off. As a test of the frozen core, HSE06's shifts between gas molecules were set against all-electron ΔSCF in PySCF: F 1s was, on average over 9 shifts, 0.05 eV (3%) off, mostly too large; Hf 4f was, on average over 3 shifts, 0.29 eV (21%) too large; Zr 3d was, in one shift, 0.09 eV (4%) too large; O 1s was, on average over 15 shifts, 0.02 eV (1%) off. The oxide's binding energies include this model's interface dipole, and are probably too high: against 18 measurements, such stacks' barriers for electrons in our DFT code's HSE06 were 0.8 eV off on average (25%) with oxidised interfaces and 1.3 eV (42%) with stoichiometric ones, mostly too low. In r²SCAN, in two stacks on Ru, a 4 × 4 mesh of k-points lowered the metal's line by 0.12 to 0.13 eV, which can be most of a metal atom's shift, and six of the oxide's by up to 0.06 eV (6% of a shift of 1 eV). In four stacks, twice the area moved eight of the oxide's lines by −0.07 to +0.12 eV. It raised most those whose hole draws part of an electron into the oxide, as happens where the barrier is low. ", "notes": ["The oxide's first layer at interface 1 is polarised the other way, which makes a head-to-head wall about 5 Å in, with an extra O atom. The Zr atoms at the head-to-head wall can trap electrons, which then count in the charge state of a defect beside them.", "No value is given where the hole and its periodic images pull an empty level of the oxide down to the Fermi level, and so draw electrons from the metal, which sudden photoemission need not do. That is so in r²SCAN, LAK and PBEsol for Hf299 in the clean stack, Hf303 in the clean stack, Hf308 in the clean stack, Zr199 in the clean stack, Zr193 in the clean stack, Zr194 in the clean stack, O186 in the clean stack, O174 in the clean stack, Zr198 in the clean stack, F375 with the defect and Zr198 with the defect.", "A hole within 3.5 Å of the metal can take much of an electron from it. Its value is then that of this well-screened state, which lies up to about 1 eV under the poorly screened one, may hold only part of the line's intensity, and doesn't count in a mean line. That is so in r²SCAN, LAK and PBEsol for Hf159 in the clean stack and Hf159 with the defect."], "conventions": "A shift is positive where the binding energy is higher, and counts from a layer's mean line in the clean stack: Hf 4f, Zr 3d and O 1s from that of the orthorhombic Hf₀.₅Zr₀.₅O₂. A mean line is that of the layer's regular inner atoms, with their mean initial state and the mean screening of up to three of them. In the oxide they are those 3 to 5.5 Å from the metal, which screens them more than it would a thick film, and so unevenly that this zero is uncertain by a few tenths of an eV. A shift's initial-state part is that of the core's Kohn–Sham level in the ground state, and its final-state part is the rest, which comes from how the hole is screened. Each binding energy is calculated as a difference from the same line in a gas, and put on an absolute scale by the measured F 1s at 694.23 eV in HF (as given in Huang, J. Chem. Theory Comput., 20, 7990, 2024) and O 1s at 539.9 eV in H₂O (as given in Huang, J. Chem. Theory Comput., 20, 7990, 2024). A shift uses no measured value. Bader charges are our DFT code's, in r²SCAN, without the hole. Atoms keep their numbers in the clean stack. A depth counts from the plane that divides two layers, which an interface's own atoms can lie on either side of. Added atoms follow the last. A change is an atom's binding energy with the defect, less its own in the clean stack. Places in Å count from the defect's centre, with z across the layers.", "mean_lines_of_the_clean_stack": [{"line": "Hf 4f", "layer": "orthorhombic Hf₀.₅Zr₀.₅O₂", "inner_atoms": 12, "of_which_a_hole_counts_in_the_mean": 0, "shift_eV": "the zero", "standard_deviation_of_their_initial_state_shifts_in_PBEsol_eV": 0.11}, {"line": "Zr 3d", "layer": "orthorhombic Hf₀.₅Zr₀.₅O₂", "inner_atoms": 12, "of_which_a_hole_counts_in_the_mean": 0, "shift_eV": "the zero", "standard_deviation_of_their_initial_state_shifts_in_PBEsol_eV": 0.15}, {"line": "O 1s", "layer": "orthorhombic Hf₀.₅Zr₀.₅O₂", "inner_atoms": 49, "of_which_a_hole_counts_in_the_mean": 1, "shift_eV": "the zero", "O 1s binding energy from the Fermi level, eV": {"r²SCAN": 531.78, "LAK": 531.75, "PBEsol": 531.77}, "standard_deviation_of_their_initial_state_shifts_in_PBEsol_eV": 0.37, "part of the line that is screening by the other layers, in the continuum model, eV": -0.31}], "the_same_atoms_in_the_clean_stack": [{"atom": "Hf159", "place": "2.8 Å into the orthorhombic Hf₀.₅Zr₀.₅O₂ from the electrode's outer plane at interface 1", "bonds_angstrom": {"O172": 1.995, "O175": 2.092, "O146": 2.1, "O182": 2.169, "O181": 2.212, "O357": 2.218, "O360": 2.352}, "bader_charge": 2.67, "Hf 4f binding energy from the Fermi level, less that of gaseous HfF₄ from the vacuum, eV": {"r²SCAN": -8.12, "LAK": -7.96, "PBEsol": -8.15}, "its_gain_of_electrons_with_the_hole_in_r²SCAN": 0.7}, {"atom": "Zr198", "place": "5.3 Å into the orthorhombic Hf₀.₅Zr₀.₅O₂ from the electrode's outer plane at interface 1", "bonds_angstrom": {"O222": 2.038, "O172": 2.117, "O211": 2.128, "O186": 2.198, "O185": 2.242, "O207": 2.375, "O221": 2.398}, "bader_charge": 2.48}, {"atom": "O150", "place": "1.5 Å outside the electrode's outer plane at interface 1", "bonds_angstrom": {"Hf162": 2.104, "Ti136": 2.159, "Ti132": 2.31, "Hf163": 2.339, "Ti133": 2.392}, "bader_charge": -1.45, "O 1s shift, eV": {"r²SCAN": 0.16, "LAK": 0.21, "PBEsol": 0.14}, "parts_of_PBEsol's_shift_eV": {"initial_state": 0.61, "final_state": -0.47}, "O 1s binding energy from the Fermi level, eV": {"r²SCAN": 531.94, "LAK": 531.96, "PBEsol": 531.91}}], "with_the_defect": [{"place": "3.8 Å into the orthorhombic Hf₀.₅Zr₀.₅O₂ from the electrode's outer plane at interface 1", "new_bonds_angstrom": {"Hf159–F375": 2.08, "Hf162–F375": 2.25, "Zr198–F375": 2.22}, "atoms_with_a_hole": [{"atom": "F375", "which": "added", "place": "3.8 Å into the orthorhombic Hf₀.₅Zr₀.₅O₂ from the electrode's outer plane at interface 1", "bonds_angstrom": {"Hf159": 2.078, "Zr198": 2.218, "Hf162": 2.25}, "bond_angles_degrees": [112, 117, 126], "bader_charge": -0.81}, {"atom": "Hf159", "which": "bonded to the added F", "place": "2.7 Å into the orthorhombic Hf₀.₅Zr₀.₅O₂ from the electrode's outer plane at interface 1", "bonds_angstrom": {"O146": 2.011, "F375": 2.078, "O175": 2.086, "O182": 2.168, "O357": 2.203, "O181": 2.211, "O360": 2.312}, "bader_charge": 2.65, "Hf 4f binding energy from the Fermi level, less that of gaseous HfF₄ from the vacuum, eV": {"r²SCAN": -8.21, "LAK": -8.06, "PBEsol": -8.18}, "its_gain_of_electrons_with_the_hole_in_r²SCAN": 0.81, "change_eV": {"r²SCAN": -0.08, "LAK": -0.09, "PBEsol": -0.03}, "parts_of_PBEsol's_change_eV": {"initial_state": 0.28, "final_state": -0.31}}, {"atom": "Zr198", "which": "bonded to the added F", "place": "5.4 Å into the orthorhombic Hf₀.₅Zr₀.₅O₂ from the electrode's outer plane at interface 1", "bonds_angstrom": {"O222": 2.012, "O211": 2.126, "O186": 2.185, "F375": 2.218, "O185": 2.236, "O221": 2.292, "O207": 2.343}, "bader_charge": 2.39}, {"atom": "O150", "which": "3.3 Å from the defect's centre", "place": "1.5 Å outside the electrode's outer plane at interface 1", "bonds_angstrom": {"Hf162": 2.097, "Ti136": 2.141, "Hf163": 2.288, "Ti132": 2.328, "Ti133": 2.398}, "bader_charge": -1.45, "O 1s shift, eV": {"r²SCAN": 0.22, "LAK": 0.26, "PBEsol": 0.21}, "parts_of_PBEsol's_shift_eV": {"initial_state": 0.72, "final_state": -0.51}, "O 1s binding energy from the Fermi level, eV": {"r²SCAN": 532.0, "LAK": 532.01, "PBEsol": 531.98}, "change_eV": {"r²SCAN": 0.06, "LAK": 0.05, "PBEsol": 0.07}, "parts_of_PBEsol's_change_eV": {"initial_state": 0.11, "final_state": -0.04}}], "near_atoms_angstrom": {"F375": [0.0, 0.0, 0.0], "Hf159": [-1.45, -1.02, -1.08], "Zr198": [1.28, -0.87, 1.6], "Hf162": [0.82, 1.77, -1.12], "O185": [2.17, 0.77, 0.37], "O207": [-0.34, 0.58, 2.48], "O357": [-0.87, 0.71, -2.32], "O175": [-0.57, -2.55, 0.04], "O176": [-0.61, 2.59, -0.01], "O181": [-2.6, 0.58, -0.09], "O186": [2.04, -1.98, -0.12], "Zr195": [-1.81, 1.83, 1.56], "O360": [0.28, -1.89, -2.35], "O150": [2.14, 0.73, -2.36], "O211": [-0.21, -2.05, 2.56], "O182": [-2.83, -1.88, 0.35], "Hf163": [3.34, -0.57, -0.9]}, "PBEsol's initial-state changes of the near atoms' lines, with no hole, eV": {"Hf159 4f": 0.28, "Zr198 3d": 0.1, "Hf162 4f": 0.18, "O185 1s": 0.06, "O207 1s": 0.15, "O357 1s": 0.09, "O175 1s": 0.06, "O176 1s": 0.09, "O181 1s": 0.08, "O186 1s": 0.07, "Zr195 3d": -0.04, "O360 1s": 0.06, "O150 1s": 0.11, "O211 1s": 0.07, "O182 1s": 0.05, "Hf163 4f": 0.05}}], "agreement_of_the_functionals_on_the_changes": {"margin": 0.1, "all methods": {"on_each_atom's_sign": {"agree": 0, "disagree": 0, "too_close_to_tell": 2}, "on_each_pair's_order": {"agree": 0, "disagree": 0, "too_close_to_tell": 1}}, "LAK against r²SCAN": {"on_each_atom's_sign": {"agree": 0, "disagree": 0, "too_close_to_tell": 2}, "on_each_pair's_order": {"agree": 1, "disagree": 0}, "mean_difference": -0.01, "mean_absolute_difference_as_percent_of_the_mean_size": null, "mean_absolute_difference_in_changes_between_atoms_as_percent_of_their_mean_size": 0.0}, "PBEsol against r²SCAN": {"on_each_atom's_sign": {"agree": 0, "disagree": 0, "too_close_to_tell": 2}, "on_each_pair's_order": {"agree": 0, "disagree": 0, "too_close_to_tell": 1}, "mean_difference": 0.03, "mean_absolute_difference_as_percent_of_the_mean_size": null, "mean_absolute_difference_in_changes_between_atoms_as_percent_of_their_mean_size": 28.6}}, "median minutes for one hole on 32 CPUs, with each functional starting from the last one's orbitals": {"PBEsol": 28.4, "r²SCAN": 28.4, "LAK": 27.0}, "run_times": ["single points of the ground state in VASP, in PBEsol, then r²SCAN, then LAK, 2 runs (374 atoms): 4,219 to 4,543 s each on 32 vCPUs (AMD EPYC).", "single points with a core hole in VASP, in PBEsol, then r²SCAN, then LAK, 16 runs (374 atoms): 2,471 to 10,112 s each on 32 vCPUs (AMD EPYC, Intel Xeon)."]}